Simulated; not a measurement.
{"formula": "K3LuSi2O7", "space_group": "P6_3/mmc", "property": "orbital make-up of the electronic states", "method": {"name": "r²SCAN, with Löwdin's projections of the states", "program": "our DFT code", "known_error": "In our tests on 61 crystals, our DFT code and VASP agreed within 0.05 eV on a centre and 1 point on a share nine times in ten, but another choice of orbitals often changes a share by 10 to 60% of itself, and typically moves a centre by 0.1 eV, or by 0.3 for an early metal's d and 0.7 for a metal's p."}, "notes": ["Our DFT code projects the states on free atoms' orbitals, made orthogonal by Löwdin's method, and our own script averages over energy, so counts and shares are approximate.", "A shell's centre is the mean energy of the middle 80% of its filled states, over all its element's atoms, and its marks are the means around their 10% and 90% points. Its count includes its share of the bonds, so a formally empty shell has one too.", "What a shell has below the lowest energy that is counted, as in the 2s bands of N, O and F, is left out, so its count can be short.", "Energies are from the valence-band top, and states are counted down to −12 eV, or −17 for K 3p. A shell may have gaps between its marks, so its centre is a mean and needn't be a level. Weight in a distant band can pull a mark far out, and the centre too.", "The shares of the highest filled and the lowest empty state are means over any states that are degenerate with them. Those within 0.3 eV can differ, since a flatter band nearby can outweigh that state.", "The d shell of Lu is wide enough to take in part of the neighbours' states, so its weight in the filled states can be too high.", "r²SCAN puts Lu's filled 4f levels too high, so their centre is too shallow, and their share of the highest filled states can be too high.", "These states are calculated without spin–orbit coupling, which would split Lu 4f.", "The remaining notes are on the crystal's structure and ground state.", "The gap in r²SCAN is typically 20 to 30% too narrow, by our tests."], "caution": "Some of these results are doubtful; see the notes after them.", "values": {"filled_shells": {"K 3p": {"electrons_per_atom": 6.0, "centre_eV": -11.94, "lower_mark_eV": -12.2, "upper_mark_eV": -11.8}, "Lu 5d": {"electrons_per_atom": 1.3, "centre_eV": -2.79, "lower_mark_eV": -5.1, "upper_mark_eV": -1.1}, "Lu 4f": {"electrons_per_atom": 14.0, "centre_eV": -1.4, "lower_mark_eV": -1.9, "upper_mark_eV": -0.9}, "Si 3p": {"electrons_per_atom": 0.9, "centre_eV": -3.8, "lower_mark_eV": -6.2, "upper_mark_eV": -1.7}, "O 2p": {"electrons_per_atom": 5.2, "centre_eV": -2.21, "lower_mark_eV": -5.0, "upper_mark_eV": -0.4}}, "shares_within_0.3_eV_of_the_valence_band_top_percent": {"O 2p": 94, "Lu 4f": 4, "the rest": 1}, "shares_within_0.3_eV_of_the_conduction_band_bottom_percent": {"O 2p": 2, "Si 3p": 2, "Lu 5d": 1, "the rest": 95}, "shares_of_the_highest_filled_state_percent": {"O 2p": 99, "the rest": 1}, "shares_of_the_lowest_empty_state_percent": {"Si 3p": 2, "Lu 5d": 1, "the rest": 97}}, "structure": {"cell": {"a": 5.723, "c": 13.979}, "sites": [["K", "2b", 0, 0, 0.25], ["K", "4f", "1/3", "2/3", 0.5892], ["Lu", "2a", 0, 0, 0], ["Si", "4f", "1/3", "2/3", 0.1318], ["O", "2c", "1/3", "2/3", 0.25], ["O", "12k", 0.1781, 0.3562, 0.0952]], "relaxed_in": "r²SCAN", "starting_structure": "a measured one from the Crystallography Open Database"}, "ground_state": {"method": "r²SCAN", "program": "our DFT code", "energy_above_hull_meV_per_atom": 0, "magnetic_order": "none"}, "notes_on_the_results": {"notes": ["The highest energy at which K 3p holds most of the states is −11.68 eV, and the next band begins 3.70 eV above that.", "The rest of the states lies in shells that aren't named, such as most elements' outer s, or in no orbital, as between the atoms. At the conduction-band bottom it is so large that the named shells are a poor description. Most metals' empty p shells aren't projected on, so their neighbours' counts and shares take in part of that weight."]}, "run_times": {"this_property": ["Our DFT code, r²SCAN single point with density of states (26 atoms, 75 k-points, 484-point k-mesh for the density of states): 24 s on 16 vCPUs (AMD EPYC)."]}}